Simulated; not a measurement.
{"formula": "Fe2GeO4", "space_group": "I4_1/a", "property": "a calculation that gave no result", "of": "a U for most anions' p and metals' d shells, and the gap", "method": {"name": "ACBN0, starting from the crystal as relaxed in r²SCAN+U (U = 2.5 eV on Fe)", "program": "Octopus 16.4", "in_general": "ACBN0 gives most anions' p shells and most metals' filled or filling d shells a U, from their Hartree–Fock energy, self-consistently in PBEsol without spin–orbit coupling. Its orbitals aren't orthogonalised, which can change gaps by 1 eV. A magnet starts from its ground state's order, and its orbitals' states aren't searched. On 67 crystals, four magnetic, our tests missed measured gaps by 0.5 eV on average, and by up to 2.4. Our own scripts read the gaps from them."}, "notes": ["Its times may leave out other runs that it had begun."], "structure": {"origin_choice": 2, "cell": {"a": 5.953, "c": 8.469}, "sites": [["Fe", "8c", 0, 0, 0], ["Ge", "4b", 0, 0.25, 0.625], ["O", "16f", 0.0054, 0.0062, 0.7463]], "relaxed_in": "r²SCAN+U (U = 2.5 eV on Fe)", "starting_structure": "a measured one from the Crystallography Open Database"}, "notes_on_the_results": {"notes": ["The calculation was stopped at our limit on time or memory, which doesn't show that ACBN0 fails here."]}, "run_times": {"this_calculation": ["Octopus, PBEsol ACBN0 self-consistent DFT+U ground state, unfinished (28 atoms, 32 k-points, 36×36×50 real-space grid, spin-polarised): 5.8 h on 60 vCPUs (Intel Xeon)."]}}